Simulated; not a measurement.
{"formula": "La2Zn3Al5", "space_group": "P-4m2", "property": "relaxed structure and formation energy", "method": {"name": "r²SCAN", "program": "dft", "known_error": "On alloys and other crystals with few anions or none in our tests, it missed measured formation enthalpies by 0.05 eV per atom and volumes by 1.5% on average. Its competing phases and elements may have used any of our builds. Put on one zero, their energies agreed within 0.13 meV per atom in nine of ten, but about one magnetic run in fifty ended in another state."}, "notes": ["A learned potential took the relaxation's first steps, and DFT finished it. No distortion of lower symmetry was looked for, except any that an order of spins or orbitals brings, so the crystal may be unstable against one.", "The hull is built from a list of measured and predicted phases of these elements, in the same method. Most of those were relaxed by a learned potential and then loosely by DFT, which in a few left the potential's cell as it was.", "The states at the Fermi level are averaged over about 0.1 eV.", "A label such as Zn1 counts that element's sites, in the structure's order.", "The formation energy is relative to double hcp La, hcp Zn and fcc Al."], "structure": {"cell": {"a": 4.332, "c": 10.756}, "sites": [["La", "2g", 0, 0.5, 0.2484], ["Zn", "1a", 0, 0, 0], ["Zn", "2g", 0, 0.5, 0.8747], ["Al", "1b", 0.5, 0.5, 0], ["Al", "1c", 0.5, 0.5, 0.5], ["Al", "1d", 0, 0, 0.5], ["Al", "2g", 0, 0.5, 0.6441]], "relaxed_in": "r²SCAN", "before_relaxation": {"source": "a calculated one from the Alexandria database", "space_group": "P-4m2", "cell": {"a": 4.352, "c": 10.795}, "sites": [["La", "2g", 0, 0.5, 0.2486], ["Zn", "1a", 0, 0, 0], ["Zn", "2g", 0, 0.5, 0.8736], ["Al", "1b", 0.5, 0.5, 0], ["Al", "1c", 0.5, 0.5, 0.5], ["Al", "1d", 0, 0, 0.5], ["Al", "2g", 0, 0.5, 0.6436]]}}, "values": {"formation_energy_eV_per_atom": -0.456, "energy_above_hull_meV_per_atom": 33, "cohesive_energy_eV_per_atom": 3.48, "band_gap_eV": 0.0, "states_at_fermi_level_per_eV_per_atom": 0.22, "unenhanced_sommerfeld_coefficient_mJ_per_K2_per_mol_of_atoms": 0.52, "density_g_per_cm3": 5.01, "volume_Å3_per_atom": 20.18, "magnetic_order": "none", "dimensions_of_bonding": 3, "is_polar": false, "nearest_neighbours_Å": {"Zn–Al": 2.48, "Zn–Zn": 2.55, "Al–Al": 2.66, "La–Al": 3.27}, "neighbours": {"La": "10 Al (4 at 3.27, 2 at 3.44 and 4 at 3.47 Å) and 6 Zn (4 at 3.34 and 2 at 3.44 Å)", "Zn1": "4 Zn at 2.55 Å, 4 Al at 3.06 Å and 4 La at 3.44 Å [distorted cuboctahedron]", "Zn2": "3 Al (1 at 2.48 and 2 at 2.55 Å), 2 Zn at 2.55 Å and 4 La at 3.34 Å", "Al1": "8 Zn (4 at 2.55 and 4 at 3.06 Å) and 4 La at 3.44 Å [distorted cuboctahedron]", "Al2 and Al3": "8 Al (4 at 2.66 and 4 at 3.06 Å) and 4 La at 3.47 Å [distorted cuboctahedron]", "Al4": "1 Zn at 2.48 Å, 4 Al at 2.66 Å and 4 La at 3.27 Å"}, "lowest_mixture_of_other_formulas": [{"formula": "LaZnAl3", "space_group": "I4mm", "share_of_atoms": 0.5, "formation_energy_eV_per_atom": -0.472, "structure_is_from": "Alexandria"}, {"formula": "LaZn2Al2", "space_group": "I4/mmm", "share_of_atoms": 0.5, "formation_energy_eV_per_atom": -0.507, "structure_is_from": "the Materials Project"}], "energy_above_that_mixture_meV_per_atom": 33}, "notes_on_the_results": {"notes": ["Another structure of this formula, one from Alexandria in space group Ibam, lies 31 meV per atom below the crystal. That structure has a formation energy of −0.487 eV per atom and 20.1 Å³ per atom, and is listed with 20 atoms in its primitive cell. On its own mesh of k-points, that structure's gap is zero in r²SCAN.", "No lower state came from starting with parallel or opposed spins."]}, "run_times": {"relaxation_and_ground_state": ["The learned potential PET-MAD, first guess at the structure, which DFT may not use (10 atoms): 10 s on 4 vCPUs (AMD EPYC).", "r²SCAN single point, 8 runs (10 atoms): from 7 s (192 k-points, light settings) to 52 s (192 k-points, spin-polarised, light settings) on 4 vCPUs, summing to 3.4 min.", "r²SCAN single point, 4 runs (20 atoms, spin-polarised, light settings): from 6 s (98 k-points) to 13 s (96 k-points) on 16 vCPUs (AMD EPYC), summing to 34 s.", "r²SCAN relaxation (10 atoms, 196 k-points, 6 steps): 19 s on 16 vCPUs (Intel Xeon).", "r²SCAN single point with band energies (10 atoms, 256 k-points, bands at 121 k-points): 8 s on 16 vCPUs (AMD EPYC).", "Together these used 31 vCPU-minutes."]}}